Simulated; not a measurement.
{"formula": "Co2Ni5", "space_group": "C2/c", "property": "plasma frequency and Fermi velocity", "method": {"name": "r²SCAN", "program": "The DFT code and BoltzTraP2 26.3.1", "known_error": "In our tests on 28 metals, its plasma frequencies missed the measured ones by 13% in the median and were mostly too high, most of all in the magnets Fe and FeSn, at 1.7 and 2.6 times the measured."}, "notes": ["BoltzTraP2 interpolated the bands from 8084 irreducible k-points. The sums over the Fermi surface are at 300 K, without spin–orbit coupling. The plasma frequency is Drude's, unscreened. All electrons are taken to have one mean free path λ, which isn't calculated. Correlations that make electrons heavier are left out.", "These are the figures of the magnetic order that is given, and can change much with that order.", "The remaining notes are on the crystal's structure and ground state.", "r²SCAN puts the magnetic metals Cr, Fe and Co too low in energy beside many of their compounds, so one that has been made can seem unstable, most of all where that element is among its competing phases.", "r²SCAN can give a metal moments that are too large, or that the real one lacks, and can choose the wrong order."], "caution": "Some of these results are doubtful; see the notes after them.", "structure": {"cell": {"a": 10.898, "b": 4.296, "c": 6.332, "beta": 93.09}, "sites": [["Co", "8f", 0.0707, 0.161, 0.1068], ["Ni", "4e", 0, 0.6614, 0.25], ["Ni", "8f", 0.1415, 0.337, 0.4649], ["Ni", "8f", 0.2142, 0.1643, 0.8217]], "relaxed_in": "r²SCAN", "starting_structure": "a calculated one from the Alexandria database"}, "values": {"plasma_frequency_eV": 5.85, "rms_fermi_velocity_1e5_m_per_s": 3.55, "resistivity_times_mean_free_path_1e-16_ohm_m2": 8.65, "lowest_plasma_frequency_eV": 5.58, "highest_plasma_frequency_eV": 6.05, "resistivity_times_mean_free_path_along_best_axis_1e-16_ohm_m2": 7.97, "resistivity_times_mean_free_path_along_worst_axis_1e-16_ohm_m2": 9.29, "spin_polarisation_of_current_percent": 80}, "ground_state": {"method": "r²SCAN", "program": "dft", "energy_above_hull_meV_per_atom": 30, "magnetic_order": "ferromagnetic"}, "notes_on_the_results": {"notes": ["The plasma frequency is 6.05 eV at 23° from c, 5.92 along b and 5.58 at 5° from [101], with a root mean square of 5.85.", "The resistivity times λ is 7.97 × 10⁻¹⁶ Ω m² at 19° from c, 8.78 along b and 9.29 at 19° from the normal to the bc plane, with a harmonic mean of 8.65.", "The mean plasma frequency is 5.55 eV for the majority spin and 1.86 eV for the minority spin, which add in squares. In these sums the two spins have 0.14 and 0.96 states per eV and atom, with root-mean-square velocities of 9.50 and 1.21 × 10⁵ m/s. With one relaxation time, the current's spin polarisation is 80%, in favour of the majority spin.", "These figures aren't quite converged: between the two densest k-meshes that were used, the lowest, the middle and the highest plasma frequency differ by 0.30, 0.18 and 0.23 eV, and their root mean square by 4%."]}, "run_times": {"this_property": ["r²SCAN single point with band energies, 55 runs (14 atoms, 600 k-points, spin-polarised): from 33 s (bands at 160 k-points) to 83 s (bands at 279 k-points) on 16 vCPUs (AMD EPYC), summing to 58 min.", "BoltzTraP2, band interpolation and Boltzmann transport, 4 runs (14 atoms): from 41 s (25 bands, 409 irreducible k-points) to 78 s (25 bands, 2,806 irreducible k-points) on 4 vCPUs (Intel Xeon), summing to 3.8 min.", "BoltzTraP2, band interpolation and Boltzmann transport (14 atoms, 25 bands, 8,084 irreducible k-points): 3.9 min on 32 vCPUs (Intel Xeon).", "Together these used 18 vCPU-hours."]}}